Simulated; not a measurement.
{"material": "VPt₃ on InAlP₂(001)", "family": "metallic compounds on III–V and II–VI semiconductors", "design": {"semiconductor": "InAlP2", "face": "(001)", "contact": "VPt3"}, "name": "VPt₃ on InAlP₂(001)", "semiconductor": "InAlP2", "semiconductor_face": "(001)", "contact": "VPt3", "contact_structure": "relaxed from COD 2311011", "contact_space_group": "I4/mmm", "spin": "none, so any magnetic order is left out", "terminating_element": null, "segregated_element": null, "method": "Periodic cells of alternating semiconductor and contact, each with two interfaces and its own orientation of the contact, which takes the strain. The learned potential PET-MAD chose each cell's endings and arrangement. Our DFT code then relaxed all but the semiconductor's middle in r²SCAN (PAW, 480 eV). A barrier joins r²SCAN's Fermi level to the bulk's HSE06 band edges through the electrostatic potential in that middle, with spin–orbit coupling in the valence edge. It and the interface energy are means of the cell's two interfaces. The interface energy is against the bulk semiconductor and the strained contact, whose strain energy is the learned potential's, at the chemical potentials given, which are in the middle of any range that is left free, and against the pure element for any added atoms. That with no reservoir has each cell at the potentials that favour it least, of those that the two crystals allow with the difference between the two mixed elements held as given. A relaxation has settled once its forces are under 0.12 eV/Å and the next step promises under 0.03 eV, or once they are under 0.35 eV/Å and two steps have gained under 0.03 eV.", "check_against_measurements": {"summary": "This method failed its comparison with measurements on such contacts. Against 47 published barriers of cleanly laid contacts on III–V crystals, nearly all pure metals and two on an antimony-covered face, it was 0.30 eV off (root mean square), and 0.19 eV too low on average. The difference between two contacts on one crystal was 0.22 eV off, which is worse than the 0.17 eV of predicting none, though the difference between two semiconductors under one metal did beat that. These compounds, the ordered alloys and interface energies are unchecked. So these values are this method's, and aren't known to be a real contact's.", "properties": {}}, "notes": ["every interface is clean and at 0 K; the search lets the outer 3 to 4 Å of each crystal mix, which for a reactive metal can take up most or all of the contact, as that may be only 11 Å thick", "the search is short and can miss the lowest arrangement, and the barriers have no image lowering or band bending", "the k-mesh is shifted to leave out the zone's centre, so states at a band's very edge aren't sampled; a negative barrier means that the Fermi level lies in the band, and its size is rough", "VASP supplied the band edges' small steps from the k-mesh to the true extrema, and the spin–orbit shift", "the two mixed elements' chemical potentials differ as the energies of formation of InP and AlP do, or as nearly as the contact allows", "InAlP₂ is an ordered crystal, which stands for the alloy with equal parts"], "caution": "Some of these results are doubtful; see the notes after them.", "electron_barrier_eV": 1.15, "hole_barrier_eV": 1.08, "hse06_band_gap_eV": 2.23, "interface_energy_J_per_m2": 0.38, "interface_energy_with_no_reservoir_J_per_m2": 0.81, "values_are": "means over the cells", "cells_without_a_result": 0, "barrier_standard_error_eV": 0.16, "barrier_standard_error_is": "from these cells' scatter", "chemical_potentials_against_the_elements_eV": {"In": -0.36, "Al": -1.1, "P": -0.36, "V": -0.98, "Pt": -0.33}, "cells": [{"contact_face": "(110)", "contact_strains_percent": [2.5, -2.1], "area_angstrom2": 64.4, "formula": "Al14In16P33Pt52V15", "electron_barrier_eV": 1.07, "hole_barrier_eV": 1.16, "interface_energy_J_per_m2": 0.47, "depth_of_the_deepest_atom_whose_bonding_differs_from_the_bulks_angstrom": 4.4, "k_mesh": [4, 4, 1], "largest_force_eV_per_angstrom": 0.07, "relaxation_settled": true, "thickest_mixed_layer_angstrom": 3.4, "contact_atoms": 67, "contact_atoms_over_3.6_angstrom_from_the_semiconductors": 40, "structure_from_the_learned_potential": {"lattice_angstrom": [[-8.024, 0.0, 0.0], [-4.012, -8.024, 0.0], [-1.37, -0.083, 37.29]], "species": ["Pt", "Pt", "Pt", "Pt", "Pt", "Pt", "V", "V", "V", "Pt", "Pt", "Pt", "P", "Pt", "Pt", "Pt", "P", "P", "Pt", "Pt", "P", "P", "In", "In", "In", "Pt", "In", "P", "P", "P", "P", "Al", "Al", "Al", "Al", "P", "P", "P", "P", "In", "In", "In", "In", "P", "P", "P", "P", "Al", "Al", "Al", "Al", "P", "P", "P", "P", "In", "In", "In", "In", "P", "P", "P", "P", "Al", "Al", "Al", "Al", "P", "P", "P", "P", "In", "In", "In", "In", "P", "P", "P", "P", "Pt", "Al", "Pt", "Pt", "Pt", "Pt", "Pt", "Pt", "Al", "Pt", "V", "Pt", "Pt", "V", "V", "Pt", "Pt", "Pt", "Pt", "Pt", "Pt", "V", "V", "V", "Pt", "Pt", "Pt", "Pt", "Pt", "Pt", "Pt", "Pt", "Pt", "V", "V", "V", "Pt", "Pt", "Pt", "Pt", "Pt", "Pt", "Pt", "Pt", "Pt", "V", "V", "V", "Pt", "Pt", "Pt"], "cartesian_positions_angstrom": [[-1.598, -1.392, -15.446], [-9.612, -4.091, -15.472], [-9.648, -6.771, -15.391], [-5.65, -4.081, -15.4], [-5.605, -1.402, -15.314], [-5.533, -6.744, -15.366], [-7.644, -5.493, -14.389], [-3.622, -2.759, -14.183], [-7.589, -0.048, -14.021], [-3.546, -5.346, -14.011], [-7.642, -2.761, -13.963], [-3.476, -0.02, -13.874], [-1.634, -1.963, -13.116], [-9.547, -6.53, -12.583], [-5.803, -5.53, -12.552], [-5.663, -1.655, -12.428], [-7.977, -4.555, -12.347], [-4.5, -3.673, -12.155], [-1.638, -0.116, -11.729], [-2.15, -3.898, -11.765], [-11.28, -8.015, -11.678], [-4.068, -0.102, -11.602], [-10.045, -5.968, -9.942], [-1.981, -2.038, -9.857], [-6.076, -6.286, -9.841], [-4.284, -4.277, -9.935], [-6.031, -2.178, -9.836], [-8.073, -6.011, -8.329], [-3.986, -1.935, -8.267], [-8.009, -2.046, -8.288], [-3.988, -6.04, -8.213], [-8.05, -7.972, -6.99], [-8.012, -4.035, -6.989], [-4.005, -3.974, -7.004], [-8.028, -0.046, -6.983], [-1.995, -4.008, -5.698], [-6.007, -4.016, -5.697], [-10.042, -8.023, -5.685], [-6.029, -8.023, -5.704], [-10.03, -6.018, -4.14], [-6.018, -6.018, -4.14], [-6.018, -2.006, -4.14], [-2.006, -2.006, -4.14], [-8.024, -6.018, -2.588], [-4.012, -6.018, -2.588], [-4.012, -2.006, -2.588], [-8.024, -2.006, -2.588], [-8.024, -4.012, -1.294], [-4.012, -4.012, -1.294], [-8.024, -8.024, -1.294], [0.0, 0.0, -1.294], [-2.006, -4.012, 0.0], [-6.018, -4.012, 0.0], [-10.03, -8.024, 0.0], [-6.018, -8.024, 0.0], [-10.03, -6.018, 1.552], [-6.018, -6.018, 1.552], [-6.018, -2.006, 1.552], [-2.006, -2.006, 1.552], [-8.024, -6.018, 3.104], [-4.012, -6.018, 3.104], [-4.012, -2.006, 3.104], [-8.024, -2.006, 3.104], [-8.024, -4.012, 4.398], [-4.012, -4.012, 4.398], [-8.024, -8.024, 4.398], [0.0, 0.0, 4.398], [-2.002, -4.018, 5.71], [-6.011, -4.045, 5.679], [-10.049, -7.991, 5.708], [-6.011, -8.052, 5.672], [-6.199, -2.025, 7.206], [-6.033, -6.069, 7.247], [-2.061, -1.996, 7.281], [-10.165, -5.995, 7.332], [-4.119, -1.979, 8.775], [-7.997, -5.994, 8.815], [-8.07, -2.131, 8.957], [-4.108, -5.922, 9.069], [-0.96, -0.081, 9.695], [-8.936, -8.022, 9.867], [-4.904, -3.802, 9.995], [-8.04, -4.146, 10.154], [-3.026, -1.578, 10.918], [-7.039, -6.658, 10.926], [-6.852, -1.63, 10.935], [-10.896, -6.715, 10.943], [-2.659, -4.154, 10.987], [-4.983, -5.405, 12.234], [-1.015, -0.155, 12.282], [-8.983, -2.801, 12.319], [-5.0, -0.14, 12.349], [-5.028, -2.808, 12.462], [-8.9, -5.547, 12.443], [-2.965, -4.166, 13.627], [-6.984, -4.156, 13.637], [-6.933, -6.828, 13.643], [-2.976, -1.484, 13.652], [-6.976, -1.489, 13.687], [-11.024, -6.835, 13.681], [-4.97, -0.139, 15.064], [-4.949, -5.492, 14.983], [-8.976, -2.811, 15.008], [-0.963, -0.149, 15.04], [-8.984, -5.497, 15.029], [-4.966, -2.827, 15.065], [-10.986, -6.836, 16.412], [-6.988, -4.159, 16.406], [-2.957, -1.482, 16.39], [-6.981, -1.485, 16.421], [-6.978, -6.833, 16.395], [-2.955, -4.159, 16.392], [-4.966, -2.826, 17.769], [-0.959, -0.151, 17.775], [-8.977, -5.498, 17.734], [-8.98, -2.818, 17.782], [-4.971, -0.142, 17.775], [-4.973, -5.499, 17.747], [-6.959, -1.485, 19.162], [-6.965, -6.838, 19.135], [-2.982, -4.156, 19.09], [-6.953, -4.158, 19.125], [-2.976, -1.484, 19.114], [-11.011, -6.841, 19.141], [-4.952, -5.502, 20.536], [-8.944, -2.817, 20.513], [-4.963, -0.135, 20.536], [-8.982, -5.5, 20.392], [-4.984, -2.818, 20.498], [-0.958, -0.172, 20.484]]}, "structure_relaxed_in_r2scan": {"lattice_angstrom": [[-8.024, 0.0, 0.0], [-4.012, -8.024, 0.0], [-1.375, 0.099, 37.302]], "species": ["Pt", "Pt", "Pt", "Pt", "Pt", "Pt", "V", "V", "V", "Pt", "Pt", "Pt", "P", "Pt", "Pt", "Pt", "P", "P", "Pt", "Pt", "P", "P", "In", "In", "In", "Pt", "In", "P", "P", "P", "P", "Al", "Al", "Al", "Al", "P", "P", "P", "P", "In", "In", "In", "In", "P", "P", "P", "P", "Al", "Al", "Al", "Al", "P", "P", "P", "P", "In", "In", "In", "In", "P", "P", "P", "P", "Al", "Al", "Al", "Al", "P", "P", "P", "P", "In", "In", "In", "In", "P", "P", "P", "P", "Pt", "Al", "Pt", "Pt", "Pt", "Pt", "Pt", "Pt", "Al", "Pt", "V", "Pt", "Pt", "V", "V", "Pt", "Pt", "Pt", "Pt", "Pt", "Pt", "V", "V", "V", "Pt", "Pt", "Pt", "Pt", "Pt", "Pt", "Pt", "Pt", "Pt", "V", "V", "V", "Pt", "Pt", "Pt", "Pt", "Pt", "Pt", "Pt", "Pt", "Pt", "V", "V", "V", "Pt", "Pt", "Pt"], "cartesian_positions_angstrom": [[-1.598, -1.582, -15.517], [-9.628, -4.269, -15.497], [-9.65, -6.944, -15.396], [-5.668, -4.254, -15.427], [-5.616, -1.573, -15.356], [-5.577, -6.915, -15.425], [-7.662, -5.627, -14.362], [-3.616, -2.933, -14.203], [-7.592, -0.212, -14.115], [-3.614, -5.527, -14.073], [-7.637, -2.905, -13.965], [-3.498, -0.232, -14.011], [-1.603, -1.933, -13.209], [-9.612, -6.47, -12.527], [-5.806, -5.293, -12.495], [-5.7, -1.706, -12.439], [-8.028, -4.648, -12.322], [-4.366, -3.574, -12.05], [-1.69, -0.023, -11.88], [-2.064, -3.731, -11.691], [-11.311, -8.007, -11.78], [-4.102, -0.073, -11.76], [-10.017, -5.867, -9.912], [-1.972, -1.843, -9.835], [-6.024, -6.23, -9.892], [-4.262, -4.186, -9.843], [-6.034, -2.056, -9.827], [-8.02, -5.999, -8.343], [-3.988, -1.909, -8.263], [-8.009, -1.999, -8.271], [-3.956, -6.047, -8.23], [-8.066, -7.948, -6.975], [-8.003, -4.017, -7.004], [-3.997, -3.974, -7.002], [-8.043, -0.019, -6.96], [-1.986, -4.007, -5.701], [-6.003, -4.009, -5.7], [-10.053, -8.012, -5.674], [-6.045, -8.018, -5.69], [-10.03, -6.018, -4.14], [-6.018, -6.018, -4.14], [-6.018, -2.006, -4.14], [-2.006, -2.006, -4.14], [-8.024, -6.018, -2.588], [-4.012, -6.018, -2.588], [-4.012, -2.006, -2.588], [-8.024, -2.006, -2.588], [-8.024, -4.012, -1.294], [-4.012, -4.012, -1.294], [-8.024, -8.024, -1.294], [0.0, 0.0, -1.294], [-2.006, -4.012, 0.0], [-6.018, -4.012, 0.0], [-10.03, -8.024, 0.0], [-6.018, -8.024, 0.0], [-10.03, -6.018, 1.552], [-6.018, -6.018, 1.552], [-6.018, -2.006, 1.552], [-2.006, -2.006, 1.552], [-8.024, -6.018, 3.104], [-4.012, -6.018, 3.104], [-4.012, -2.006, 3.104], [-8.024, -2.006, 3.104], [-8.024, -4.012, 4.398], [-4.012, -4.012, 4.398], [-8.024, -8.024, 4.398], [0.0, 0.0, 4.398], [-1.994, -4.02, 5.722], [-6.004, -4.046, 5.692], [-10.045, -7.993, 5.721], [-6.008, -8.048, 5.676], [-6.17, -2.029, 7.212], [-6.008, -6.072, 7.257], [-2.028, -1.997, 7.276], [-10.16, -5.998, 7.345], [-4.07, -1.966, 8.788], [-7.971, -5.962, 8.819], [-8.035, -2.092, 8.961], [-4.084, -5.898, 9.076], [-0.997, -0.062, 9.754], [-9.008, -8.041, 9.891], [-4.898, -3.769, 9.987], [-8.092, -4.116, 10.131], [-3.064, -1.558, 10.923], [-7.132, -6.632, 10.921], [-6.869, -1.618, 10.962], [-10.908, -6.696, 10.959], [-2.687, -4.135, 11.011], [-5.008, -5.426, 12.212], [-1.028, -0.145, 12.312], [-9.006, -2.807, 12.324], [-5.034, -0.143, 12.391], [-5.063, -2.833, 12.479], [-8.933, -5.547, 12.473], [-2.994, -4.171, 13.633], [-7.003, -4.161, 13.654], [-6.967, -6.825, 13.657], [-2.99, -1.487, 13.657], [-7.003, -1.493, 13.697], [-11.046, -6.827, 13.699], [-4.997, -0.142, 15.075], [-4.979, -5.487, 14.97], [-9.006, -2.814, 14.985], [-0.984, -0.153, 15.059], [-9.004, -5.498, 15.061], [-5.0, -2.833, 15.08], [-11.015, -6.833, 16.418], [-7.012, -4.158, 16.424], [-2.976, -1.486, 16.38], [-7.001, -1.478, 16.433], [-6.992, -6.836, 16.405], [-2.979, -4.159, 16.4], [-4.99, -2.828, 17.769], [-0.986, -0.143, 17.781], [-9.004, -5.493, 17.742], [-8.994, -2.814, 17.78], [-5.0, -0.141, 17.761], [-4.992, -5.495, 17.752], [-6.989, -1.484, 19.164], [-6.991, -6.84, 19.116], [-2.982, -4.157, 19.083], [-6.979, -4.161, 19.135], [-2.992, -1.485, 19.085], [-11.034, -6.838, 19.15], [-4.986, -5.5, 20.573], [-8.958, -2.831, 20.511], [-4.982, -0.148, 20.525], [-9.003, -5.507, 20.399], [-4.993, -2.822, 20.45], [-0.982, -0.166, 20.444]]}}, {"contact_face": "(100)", "contact_strains_percent": [3.8, 2.5], "area_angstrom2": 64.4, "formula": "Al16In17P36Pt42V13", "electron_barrier_eV": 0.76, "hole_barrier_eV": 1.48, "interface_energy_J_per_m2": 0.39, "rough_electron_barriers_at_the_semiconductors_upper_and_lower_faces_from_the_field_in_its_middle_eV": [0.96, 0.55], "k_mesh": [4, 4, 1], "largest_force_eV_per_angstrom": 0.072, "relaxation_settled": true, "thickest_mixed_layer_angstrom": 0.3, "contact_atoms": 55, "contact_atoms_over_3.6_angstrom_from_the_semiconductors": 29, "structure_from_the_learned_potential": {"lattice_angstrom": [[8.024, 0.0, 0.0], [0.0, 8.024, 0.0], [1.998, -2.032, 37.0]], "species": ["V", "V", "Pt", "Pt", "Pt", "Pt", "Pt", "Pt", "V", "V", "Pt", "Pt", "Pt", "Pt", "Pt", "Pt", "P", "P", "P", "P", "In", "In", "In", "In", "P", "P", "P", "P", "Al", "Al", "Al", "Al", "P", "P", "P", "P", "In", "In", "In", "In", "P", "P", "P", "P", "Al", "Al", "Al", "Al", "P", "P", "P", "P", "In", "In", "In", "In", "P", "P", "P", "P", "Al", "Al", "Al", "Al", "P", "P", "P", "P", "In", "In", "In", "In", "P", "P", "P", "P", "Al", "Al", "Al", "Al", "P", "P", "P", "P", "Pt", "Pt", "Pt", "Pt", "Pt", "Pt", "V", "In", "V", "V", "Pt", "Pt", "Pt", "Pt", "Pt", "Pt", "V", "V", "Pt", "Pt", "Pt", "Pt", "Pt", "Pt", "V", "V", "Pt", "Pt", "Pt", "Pt", "Pt", "Pt", "V", "V", "Pt", "Pt", "Pt", "Pt", "Pt", "Pt"], "cartesian_positions_angstrom": [[0.008, 2.009, -14.767], [4.017, 2.01, -14.767], [2.009, 8.017, -14.715], [2.01, 4.025, -14.714], [6.022, 4.024, -14.714], [6.021, 8.018, -14.715], [8.022, 6.02, -14.712], [4.013, 6.02, -14.712], [2.013, 6.023, -12.924], [6.025, 6.023, -12.923], [2.008, 2.011, -12.827], [6.02, 2.011, -12.824], [8.026, 4.074, -12.771], [8.024, 7.965, -12.776], [4.014, 4.073, -12.771], [4.012, 7.965, -12.776], [6.019, 4.037, -11.525], [6.017, 8.013, -11.527], [2.007, 4.036, -11.525], [2.005, 8.014, -11.526], [6.022, 2.015, -9.846], [2.01, 2.015, -9.845], [2.014, 6.029, -9.843], [6.026, 6.029, -9.842], [4.017, 2.013, -8.296], [0.004, 2.013, -8.296], [0.008, 6.025, -8.291], [4.019, 6.025, -8.291], [0.004, 0.007, -6.99], [4.016, 0.007, -6.99], [8.028, 4.02, -6.99], [4.016, 4.02, -6.991], [6.022, 0.001, -5.712], [6.022, 4.011, -5.712], [2.01, 0.001, -5.712], [2.01, 4.011, -5.712], [6.018, 6.018, -4.14], [6.018, 2.006, -4.14], [2.006, 6.018, -4.14], [2.006, 2.006, -4.14], [0.0, 6.018, -2.588], [0.0, 2.006, -2.588], [4.012, 6.018, -2.588], [4.012, 2.006, -2.588], [0.0, 0.0, -1.294], [8.024, 4.012, -1.294], [4.012, 8.024, -1.294], [4.012, 4.012, -1.294], [6.018, 0.0, 0.0], [6.018, 4.012, 0.0], [2.006, 0.0, 0.0], [2.006, 4.012, 0.0], [6.018, 6.018, 1.552], [6.018, 2.006, 1.552], [2.006, 6.018, 1.552], [2.006, 2.006, 1.552], [0.0, 6.018, 3.104], [0.0, 2.006, 3.104], [4.012, 6.018, 3.104], [4.012, 2.006, 3.104], [0.0, 0.0, 4.398], [8.024, 4.012, 4.398], [4.012, 8.024, 4.398], [4.012, 4.012, 4.398], [6.013, -0.006, 5.686], [6.016, 4.005, 5.711], [2.011, -0.007, 5.687], [2.007, 4.005, 5.711], [6.011, 6.027, 7.243], [2.006, 6.026, 7.243], [6.012, 1.984, 7.244], [2.006, 1.984, 7.244], [8.02, 6.05, 8.786], [8.021, 1.946, 8.787], [4.01, 1.965, 8.816], [4.009, 6.031, 8.816], [8.023, 3.998, 9.957], [4.011, 3.998, 10.032], [8.02, 8.009, 10.154], [4.009, 8.009, 10.159], [1.917, 3.99, 11.349], [6.104, 3.987, 11.351], [6.009, 7.999, 11.526], [2.002, 8.004, 11.526], [1.932, 2.031, 12.785], [1.935, 5.949, 12.785], [6.076, 5.948, 12.785], [6.074, 2.028, 12.786], [4.003, 8.001, 12.801], [8.016, 7.999, 12.832], [8.021, 3.99, 12.954], [4.009, 3.989, 13.099], [2.011, 8.0, 14.802], [6.01, 8.0, 14.801], [8.02, 1.996, 14.783], [8.019, 5.982, 14.784], [4.008, 6.082, 14.838], [4.009, 1.897, 14.841], [1.92, 3.991, 14.857], [6.098, 3.99, 14.858], [8.022, 3.988, 16.663], [4.01, 3.988, 16.649], [8.018, 8.002, 16.659], [4.006, 8.001, 16.733], [1.995, 6.046, 16.674], [6.021, 6.046, 16.674], [1.995, 1.933, 16.674], [6.021, 1.932, 16.676], [6.024, 8.0, 18.555], [1.998, 8.001, 18.555], [6.01, 3.99, 18.552], [2.006, 3.99, 18.552], [8.021, 2.026, 18.543], [4.009, 2.043, 18.542], [8.02, 5.953, 18.543], [4.008, 5.936, 18.542], [4.011, 3.989, 20.399], [8.023, 3.989, 20.393], [4.008, 8.001, 20.4], [8.019, 8.002, 20.404], [6.014, 6.036, 20.418], [2.002, 6.037, 20.418], [6.014, 1.942, 20.419], [2.003, 1.942, 20.42]]}, "structure_relaxed_in_r2scan": {"lattice_angstrom": [[8.024, 0.0, 0.0], [0.0, 8.024, 0.0], [2.003, -2.031, 36.971]], "species": ["V", "V", "Pt", "Pt", "Pt", "Pt", "Pt", "Pt", "V", "V", "Pt", "Pt", "Pt", "Pt", "Pt", "Pt", "P", "P", "P", "P", "In", "In", "In", "In", "P", "P", "P", "P", "Al", "Al", "Al", "Al", "P", "P", "P", "P", "In", "In", "In", "In", "P", "P", "P", "P", "Al", "Al", "Al", "Al", "P", "P", "P", "P", "In", "In", "In", "In", "P", "P", "P", "P", "Al", "Al", "Al", "Al", "P", "P", "P", "P", "In", "In", "In", "In", "P", "P", "P", "P", "Al", "Al", "Al", "Al", "P", "P", "P", "P", "Pt", "Pt", "Pt", "Pt", "Pt", "Pt", "V", "In", "V", "V", "Pt", "Pt", "Pt", "Pt", "Pt", "Pt", "V", "V", "Pt", "Pt", "Pt", "Pt", "Pt", "Pt", "V", "V", "Pt", "Pt", "Pt", "Pt", "Pt", "Pt", "V", "V", "Pt", "Pt", "Pt", "Pt", "Pt", "Pt"], "cartesian_positions_angstrom": [[0.007, 2.01, -14.742], [4.007, 2.01, -14.742], [2.007, 7.994, -14.72], [2.007, 4.051, -14.719], [6.019, 4.063, -14.72], [6.019, 7.982, -14.72], [8.024, 6.022, -14.708], [4.012, 6.022, -14.708], [2.006, 6.023, -12.935], [6.019, 6.023, -12.928], [2.008, 2.01, -12.893], [6.02, 2.01, -12.906], [8.027, 4.051, -12.784], [8.027, 7.993, -12.784], [4.012, 4.051, -12.784], [4.012, 7.993, -12.784], [6.02, 3.986, -11.515], [6.02, 8.06, -11.515], [2.008, 3.993, -11.512], [2.008, 8.052, -11.512], [6.021, 2.012, -9.819], [2.009, 2.012, -9.821], [2.009, 6.023, -9.868], [6.021, 6.022, -9.873], [4.014, 2.009, -8.286], [0.003, 2.009, -8.286], [0.001, 6.021, -8.317], [4.016, 6.021, -8.317], [0.002, -0.006, -6.998], [4.014, -0.006, -6.999], [8.026, 4.025, -6.999], [4.014, 4.025, -6.999], [6.02, -0.001, -5.698], [6.02, 4.014, -5.698], [2.008, -0.002, -5.698], [2.008, 4.015, -5.698], [6.018, 6.018, -4.14], [6.018, 2.006, -4.14], [2.006, 6.018, -4.14], [2.006, 2.006, -4.14], [0.0, 6.018, -2.588], [0.0, 2.006, -2.588], [4.012, 6.018, -2.588], [4.012, 2.006, -2.588], [0.0, 0.0, -1.294], [8.024, 4.012, -1.294], [4.012, 8.024, -1.294], [4.012, 4.012, -1.294], [6.018, 0.0, 0.0], [6.018, 4.012, 0.0], [2.006, 0.0, 0.0], [2.006, 4.012, 0.0], [6.018, 6.018, 1.552], [6.018, 2.006, 1.552], [2.006, 6.018, 1.552], [2.006, 2.006, 1.552], [0.0, 6.018, 3.104], [0.0, 2.006, 3.104], [4.012, 6.018, 3.104], [4.012, 2.006, 3.104], [0.0, 0.0, 4.398], [8.024, 4.012, 4.398], [4.012, 8.024, 4.398], [4.012, 4.012, 4.398], [6.015, -0.005, 5.682], [6.017, 4.007, 5.712], [2.008, -0.005, 5.681], [2.006, 4.007, 5.712], [6.013, 6.031, 7.258], [2.007, 6.031, 7.257], [6.013, 1.98, 7.258], [2.007, 1.98, 7.258], [8.022, 6.06, 8.8], [8.022, 1.94, 8.8], [4.01, 1.954, 8.816], [4.01, 6.047, 8.815], [8.022, 4.0, 9.961], [4.01, 4.0, 10.011], [8.022, 8.011, 10.19], [4.009, 8.012, 10.185], [1.934, 3.995, 11.325], [6.086, 3.995, 11.325], [6.022, 8.006, 11.568], [1.996, 8.005, 11.568], [1.941, 2.07, 12.788], [1.941, 5.918, 12.79], [6.077, 5.917, 12.79], [6.078, 2.071, 12.788], [4.009, 8.005, 12.81], [8.02, 8.005, 12.861], [8.021, 3.993, 13.026], [4.01, 3.992, 13.119], [2.029, 8.004, 14.784], [5.991, 8.004, 14.784], [8.021, 2.034, 14.786], [8.021, 5.95, 14.786], [4.01, 6.082, 14.851], [4.01, 1.901, 14.851], [1.932, 3.992, 14.901], [6.087, 3.992, 14.901], [8.022, 3.991, 16.669], [4.01, 3.991, 16.623], [8.021, 8.004, 16.616], [4.008, 8.003, 16.745], [1.994, 6.075, 16.674], [6.025, 6.076, 16.674], [1.994, 1.909, 16.674], [6.026, 1.908, 16.674], [6.041, 8.003, 18.538], [1.98, 8.003, 18.538], [6.024, 3.991, 18.546], [1.995, 3.991, 18.546], [8.022, 2.016, 18.527], [4.01, 2.063, 18.525], [8.021, 5.967, 18.527], [4.01, 5.92, 18.526], [4.011, 3.991, 20.343], [8.022, 3.991, 20.322], [4.009, 8.003, 20.367], [8.021, 8.003, 20.399], [6.015, 6.062, 20.399], [2.005, 6.062, 20.399], [6.014, 1.92, 20.399], [2.005, 1.92, 20.399]]}}, {"contact_face": "(001)", "contact_strains_percent": [3.8, 3.8], "area_angstrom2": 64.4, "formula": "Al16In20P32Pt46V12", "electron_barrier_eV": 1.29, "hole_barrier_eV": 0.94, "interface_energy_J_per_m2": 0.28, "rough_electron_barriers_at_the_semiconductors_upper_and_lower_faces_from_the_field_in_its_middle_eV": [1.48, 1.1], "depth_of_the_deepest_atom_whose_bonding_differs_from_the_bulks_angstrom": 4.4, "k_mesh": [4, 4, 1], "largest_force_eV_per_angstrom": 0.075, "relaxation_settled": true, "thickest_mixed_layer_angstrom": 0.4, "contact_atoms": 58, "contact_atoms_over_3.6_angstrom_from_the_semiconductors": 40, "structure_from_the_learned_potential": {"lattice_angstrom": [[8.024, 0.0, 0.0], [0.0, 8.024, 0.0], [-0.025, -0.035, 38.143]], "species": ["Pt", "Pt", "Pt", "Pt", "V", "V", "V", "V", "Pt", "Pt", "Pt", "Pt", "Pt", "Pt", "Pt", "Pt", "In", "In", "In", "In", "Pt", "Pt", "P", "P", "P", "P", "Al", "Al", "Al", "Al", "P", "P", "P", "P", "In", "In", "In", "In", "P", "P", "P", "P", "Al", "Al", "Al", "Al", "P", "P", "P", "P", "In", "In", "In", "In", "P", "P", "P", "P", "Al", "Al", "Al", "Al", "P", "P", "P", "P", "In", "In", "In", "In", "P", "P", "P", "P", "Al", "Al", "Al", "Al", "P", "P", "P", "P", "In", "In", "In", "In", "Pt", "Pt", "Pt", "Pt", "Pt", "Pt", "Pt", "Pt", "V", "V", "V", "V", "Pt", "Pt", "Pt", "Pt", "Pt", "Pt", "Pt", "Pt", "Pt", "Pt", "Pt", "Pt", "V", "V", "V", "V", "Pt", "Pt", "Pt", "Pt", "Pt", "Pt", "Pt", "Pt", "Pt", "Pt", "Pt", "Pt"], "cartesian_positions_angstrom": [[2.052, 2.012, -13.756], [2.06, 6.026, -13.756], [5.997, 6.024, -13.752], [6.004, 2.014, -13.752], [0.026, 0.017, -13.733], [0.024, 4.02, -13.733], [4.035, 8.031, -13.731], [4.037, 4.026, -13.731], [0.024, 6.03, -12.006], [0.024, 2.018, -11.999], [2.009, 4.021, -11.909], [2.01, 0.009, -11.907], [6.058, 0.009, -11.896], [6.058, 4.021, -11.894], [4.036, 2.019, -11.891], [4.037, 6.03, -11.885], [6.174, 6.027, -9.988], [6.17, 2.014, -9.987], [1.912, 6.026, -9.973], [1.914, 2.014, -9.972], [3.936, 4.016, -9.593], [3.937, 8.027, -9.592], [4.124, 2.011, -8.308], [4.127, 6.022, -8.309], [0.031, 2.009, -8.251], [0.032, 6.02, -8.25], [0.002, 8.027, -6.996], [0.002, 4.015, -6.996], [3.996, 4.019, -6.963], [3.996, 8.029, -6.964], [6.016, 0.0, -5.701], [6.016, 4.012, -5.701], [2.001, 0.0, -5.691], [2.001, 4.012, -5.691], [6.018, 6.018, -4.14], [6.018, 2.006, -4.14], [2.006, 6.018, -4.14], [2.006, 2.006, -4.14], [0.0, 6.018, -2.588], [0.0, 2.006, -2.588], [4.012, 6.018, -2.588], [4.012, 2.006, -2.588], [0.0, 0.0, -1.294], [8.024, 4.012, -1.294], [4.012, 8.024, -1.294], [4.012, 4.012, -1.294], [6.018, 0.0, 0.0], [6.018, 4.012, 0.0], [2.006, 0.0, 0.0], [2.006, 4.012, 0.0], [6.018, 6.018, 1.552], [6.018, 2.006, 1.552], [2.006, 6.018, 1.552], [2.006, 2.006, 1.552], [0.0, 6.018, 3.104], [0.0, 2.006, 3.104], [4.012, 6.018, 3.104], [4.012, 2.006, 3.104], [0.0, 0.0, 4.398], [8.024, 4.012, 4.398], [4.012, 8.024, 4.398], [4.012, 4.012, 4.398], [6.018, -0.007, 5.687], [6.018, 4.005, 5.689], [2.006, -0.007, 5.687], [2.006, 4.005, 5.689], [6.014, 1.998, 7.252], [2.002, 6.012, 7.252], [6.014, 6.012, 7.251], [2.002, 1.998, 7.252], [4.009, 6.005, 8.8], [4.009, 1.996, 8.801], [8.02, 1.996, 8.801], [8.02, 6.005, 8.801], [4.011, 8.011, 10.104], [8.022, 8.012, 10.104], [4.01, 4.0, 10.107], [8.023, 4.0, 10.107], [6.016, 8.002, 11.395], [2.005, 8.002, 11.394], [6.016, 3.99, 11.395], [2.005, 3.99, 11.397], [6.019, 5.993, 13.032], [6.017, 1.984, 13.032], [2.007, 1.981, 13.032], [2.005, 5.996, 13.032], [8.019, 1.982, 14.948], [4.007, 5.993, 14.948], [8.019, 5.994, 14.953], [4.007, 1.982, 14.953], [6.012, 8.0, 15.005], [2.0, 3.988, 15.005], [2.0, 8.0, 15.011], [6.012, 3.988, 15.011], [8.018, 8.002, 16.762], [4.006, 3.991, 16.762], [-0.0, 3.983, 16.763], [4.012, 7.995, 16.762], [6.015, 1.978, 16.8], [6.008, 5.995, 16.8], [1.996, 1.983, 16.799], [2.002, 5.99, 16.799], [4.006, 5.992, 18.705], [4.006, 1.981, 18.7], [8.018, 5.993, 18.702], [8.018, 1.981, 18.707], [6.013, 7.997, 18.7], [6.013, 3.986, 18.698], [1.998, 7.997, 18.698], [1.998, 3.986, 18.7], [2.005, 1.98, 20.591], [2.0, 5.993, 20.591], [6.016, 1.981, 20.592], [6.02, 5.992, 20.592], [4.002, 8.002, 20.59], [4.004, 3.985, 20.59], [8.016, 7.997, 20.595], [8.015, 3.99, 20.595], [1.999, 7.997, 22.484], [1.999, 3.985, 22.484], [6.011, 7.997, 22.484], [6.011, 3.985, 22.484], [4.005, 1.98, 22.478], [4.005, 5.992, 22.473], [8.015, 1.98, 22.496], [8.015, 5.992, 22.501]]}, "structure_relaxed_in_r2scan": {"lattice_angstrom": [[8.024, 0.0, 0.0], [0.0, 8.024, 0.0], [-0.027, -0.029, 38.088]], "species": ["Pt", "Pt", "Pt", "Pt", "V", "V", "V", "V", "Pt", "Pt", "Pt", "Pt", "Pt", "Pt", "Pt", "Pt", "In", "In", "In", "In", "Pt", "Pt", "P", "P", "P", "P", "Al", "Al", "Al", "Al", "P", "P", "P", "P", "In", "In", "In", "In", "P", "P", "P", "P", "Al", "Al", "Al", "Al", "P", "P", "P", "P", "In", "In", "In", "In", "P", "P", "P", "P", "Al", "Al", "Al", "Al", "P", "P", "P", "P", "In", "In", "In", "In", "P", "P", "P", "P", "Al", "Al", "Al", "Al", "P", "P", "P", "P", "In", "In", "In", "In", "Pt", "Pt", "Pt", "Pt", "Pt", "Pt", "Pt", "Pt", "V", "V", "V", "V", "Pt", "Pt", "Pt", "Pt", "Pt", "Pt", "Pt", "Pt", "Pt", "Pt", "Pt", "Pt", "V", "V", "V", "V", "Pt", "Pt", "Pt", "Pt", "Pt", "Pt", "Pt", "Pt", "Pt", "Pt", "Pt", "Pt"], "cartesian_positions_angstrom": [[2.07, 2.01, -13.771], [2.077, 6.022, -13.77], [5.992, 6.021, -13.767], [5.998, 2.01, -13.767], [0.026, 0.008, -13.736], [0.025, 4.014, -13.736], [4.038, 8.027, -13.719], [4.038, 4.02, -13.719], [0.027, 6.022, -12.038], [0.027, 2.01, -12.033], [1.988, 4.016, -11.934], [1.988, 0.005, -11.933], [6.078, 0.005, -11.916], [6.078, 4.016, -11.915], [4.041, 2.01, -11.901], [4.041, 6.022, -11.896], [6.224, 6.022, -9.999], [6.222, 2.01, -9.998], [1.885, 6.02, -9.99], [1.886, 2.009, -9.989], [3.892, 4.013, -9.564], [3.892, 8.024, -9.564], [4.182, 2.006, -8.339], [4.185, 6.018, -8.34], [0.048, 2.007, -8.232], [0.049, 6.019, -8.232], [-0.002, 8.024, -6.98], [-0.002, 4.012, -6.98], [3.981, 4.011, -6.981], [3.981, 8.022, -6.981], [5.998, 0.001, -5.707], [5.998, 4.012, -5.707], [2.003, 0.001, -5.689], [2.003, 4.012, -5.689], [6.018, 6.018, -4.14], [6.018, 2.006, -4.14], [2.006, 6.018, -4.14], [2.006, 2.006, -4.14], [0.0, 6.018, -2.588], [0.0, 2.006, -2.588], [4.012, 6.018, -2.588], [4.012, 2.006, -2.588], [0.0, 0.0, -1.294], [8.024, 4.012, -1.294], [4.012, 8.024, -1.294], [4.012, 4.012, -1.294], [6.018, 0.0, 0.0], [6.018, 4.012, 0.0], [2.006, 0.0, 0.0], [2.006, 4.012, 0.0], [6.018, 6.018, 1.552], [6.018, 2.006, 1.552], [2.006, 6.018, 1.552], [2.006, 2.006, 1.552], [0.0, 6.018, 3.104], [0.0, 2.006, 3.104], [4.012, 6.018, 3.104], [4.012, 2.006, 3.104], [0.0, 0.0, 4.398], [8.024, 4.012, 4.398], [4.012, 8.024, 4.398], [4.012, 4.012, 4.398], [6.017, -0.005, 5.7], [6.017, 4.007, 5.701], [2.006, -0.005, 5.7], [2.006, 4.007, 5.701], [6.016, 2.0, 7.26], [2.004, 6.013, 7.26], [6.016, 6.012, 7.26], [2.004, 2.0, 7.26], [4.01, 6.006, 8.816], [4.01, 1.996, 8.817], [8.021, 1.996, 8.816], [8.021, 6.006, 8.816], [4.01, 8.012, 10.121], [8.021, 8.012, 10.12], [4.009, 4.0, 10.123], [8.022, 4.0, 10.122], [6.016, 8.007, 11.415], [2.003, 8.007, 11.414], [6.016, 3.995, 11.415], [2.003, 3.995, 11.416], [6.014, 5.999, 13.033], [6.012, 1.988, 13.033], [2.004, 1.986, 13.033], [2.002, 6.0, 13.033], [8.019, 1.984, 14.964], [4.007, 5.995, 14.962], [8.019, 5.995, 14.969], [4.007, 1.983, 14.966], [6.012, 8.001, 15.039], [2.002, 3.989, 15.04], [2.002, 8.001, 15.042], [6.012, 3.989, 15.042], [8.018, 8.003, 16.783], [4.006, 3.991, 16.779], [-0.003, 3.986, 16.783], [4.009, 7.998, 16.779], [6.015, 1.981, 16.815], [6.009, 5.996, 16.815], [1.999, 1.984, 16.816], [2.005, 5.992, 16.816], [4.008, 5.994, 18.701], [4.007, 1.982, 18.696], [8.019, 5.994, 18.697], [8.019, 1.982, 18.702], [6.016, 8.0, 18.693], [6.016, 3.988, 18.691], [1.997, 8.0, 18.69], [1.997, 3.988, 18.693], [2.007, 1.981, 20.574], [2.002, 5.994, 20.574], [6.014, 1.982, 20.574], [6.02, 5.993, 20.574], [4.002, 8.003, 20.565], [4.004, 3.985, 20.565], [8.017, 7.997, 20.575], [8.015, 3.991, 20.575], [1.999, 7.999, 22.443], [1.999, 3.988, 22.443], [6.012, 7.999, 22.441], [6.012, 3.988, 22.442], [4.008, 1.982, 22.432], [4.008, 5.994, 22.426], [8.017, 1.982, 22.451], [8.017, 5.994, 22.457]]}}, {"contact_face": "(001)", "contact_strains_percent": [3.8, 3.8], "area_angstrom2": 80.5, "formula": "Al20In25P42Pt56V15", "electron_barrier_eV": 1.49, "hole_barrier_eV": 0.74, "interface_energy_J_per_m2": 0.37, "rough_electron_barriers_at_the_semiconductors_upper_and_lower_faces_from_the_field_in_its_middle_eV": [1.41, 1.56], "k_mesh": [4, 4, 1], "largest_force_eV_per_angstrom": 0.073, "relaxation_settled": true, "thickest_mixed_layer_angstrom": 1.8, "contact_atoms": 71, "contact_atoms_over_3.6_angstrom_from_the_semiconductors": 48, "structure_from_the_learned_potential": {"lattice_angstrom": [[4.012, 8.024, 0.0], [-8.024, 4.012, 0.0], [2.025, 3.644, 38.617]], "species": ["Pt", "Pt", "Pt", "V", "V", "V", "V", "Pt", "Pt", "V", "Pt", "Pt", "Pt", "Pt", "Pt", "Pt", "Pt", "Pt", "Pt", "Pt", "P", "In", "In", "In", "In", "In", "P", "P", "P", "P", "P", "Al", "Al", "Al", "Al", "Al", "P", "P", "P", "P", "P", "In", "In", "In", "In", "In", "P", "P", "P", "P", "P", "Al", "Al", "Al", "Al", "Al", "P", "P", "P", "P", "P", "In", "In", "In", "In", "In", "P", "P", "P", "P", "P", "Al", "Al", "Al", "Al", "Al", "P", "P", "P", "P", "P", "In", "In", "In", "In", "In", "P", "P", "P", "P", "P", "Al", "Al", "Al", "Al", "Al", "P", "P", "P", "P", "P", "Pt", "In", "In", "In", "In", "In", "P", "Pt", "Pt", "Pt", "Pt", "Pt", "Pt", "Pt", "Pt", "Pt", "Pt", "V", "Pt", "V", "V", "Pt", "V", "Pt", "V", "Pt", "Pt", "Pt", "Pt", "Pt", "Pt", "Pt", "Pt", "Pt", "Pt", "Pt", "Pt", "V", "V", "V", "V", "V", "Pt", "Pt", "Pt", "Pt", "Pt", "Pt", "Pt", "Pt", "Pt", "Pt", "Pt", "Pt", "Pt", "Pt", "Pt"], "cartesian_positions_angstrom": [[-4.034, 4.026, -14.009], [1.565, 3.243, -13.907], [2.401, 8.822, -13.907], [-1.17, 3.611, -13.914], [-6.904, 4.439, -13.915], [-0.45, 9.199, -13.898], [-3.611, 6.871, -13.898], [-0.793, 6.523, -13.838], [-3.276, 9.552, -13.834], [1.983, 6.029, -13.826], [-5.258, 5.589, -12.17], [-2.817, 2.458, -12.169], [-1.644, 10.843, -12.121], [-2.418, 5.23, -12.119], [-0.025, 2.025, -12.073], [0.38, 4.851, -12.062], [3.581, 7.21, -12.054], [0.821, 7.659, -11.958], [-4.888, 8.411, -11.95], [-2.031, 8.037, -11.917], [-4.037, 4.025, -10.889], [1.998, 6.029, -9.959], [-1.942, 1.324, -9.948], [-6.08, 6.713, -9.93], [-1.968, 6.416, -9.759], [-2.054, 9.651, -9.755], [-0.003, 2.014, -8.364], [0.058, 9.935, -8.303], [-4.068, 6.119, -8.294], [0.03, 6.021, -8.258], [-4.05, 10.039, -8.253], [-4.009, 4.015, -7.098], [-7.946, 4.038, -7.01], [-0.074, 4.0, -7.011], [0.037, 8.014, -6.936], [-4.044, 8.047, -6.934], [-5.967, 4.009, -5.706], [1.943, 4.008, -5.687], [2.072, 8.029, -5.687], [-2.051, 4.014, -5.706], [-2.003, 8.024, -5.674], [-2.006, 10.03, -4.14], [-6.018, 6.018, -4.14], [2.006, 6.018, -4.14], [-2.006, 2.006, -4.14], [-2.006, 6.018, -4.14], [0.0, 10.03, -2.588], [-4.012, 6.018, -2.588], [-4.012, 10.03, -2.588], [0.0, 2.006, -2.588], [0.0, 6.018, -2.588], [-4.012, 4.012, -1.294], [-4.012, 8.024, -1.294], [0.0, 0.0, -1.294], [0.0, 4.012, -1.294], [0.0, 8.024, -1.294], [-6.018, 4.012, 0.0], [2.006, 4.012, 0.0], [2.006, 8.024, 0.0], [-2.006, 4.012, 0.0], [-2.006, 8.024, 0.0], [-2.006, 10.03, 1.552], [-6.018, 6.018, 1.552], [2.006, 6.018, 1.552], [-2.006, 2.006, 1.552], [-2.006, 6.018, 1.552], [0.0, 10.03, 3.104], [-4.012, 6.018, 3.104], [-4.012, 10.03, 3.104], [0.0, 2.006, 3.104], [0.0, 6.018, 3.104], [-4.012, 4.012, 4.398], [-4.012, 8.024, 4.398], [0.0, 0.0, 4.398], [0.0, 4.012, 4.398], [0.0, 8.024, 4.398], [-6.016, 4.011, 5.687], [2.009, 4.006, 5.687], [2.003, 8.003, 5.679], [-2.006, 4.013, 5.689], [-2.006, 8.02, 5.693], [-2.01, 1.989, 7.226], [1.995, 6.006, 7.254], [-2.025, 10.032, 7.255], [-6.006, 6.015, 7.255], [-2.011, 6.018, 7.264], [0.006, 10.012, 8.777], [-0.005, 1.965, 8.776], [-0.002, 5.952, 8.816], [-4.029, 10.086, 8.819], [-4.014, 6.054, 8.825], [0.028, 7.983, 10.068], [-3.988, 4.004, 10.07], [-0.046, 3.923, 10.101], [-4.029, 8.105, 10.127], [-0.016, 0.035, 10.191], [-1.992, 8.03, 11.317], [-5.945, 3.948, 11.411], [-6.058, 7.796, 11.419], [1.97, 8.066, 11.436], [-2.041, 3.953, 11.463], [2.487, 5.955, 12.231], [-2.223, 6.11, 12.921], [-1.663, 9.944, 12.991], [-2.485, 1.979, 13.2], [-5.439, 5.645, 13.23], [0.482, 4.502, 13.495], [-4.51, 10.87, 14.038], [-3.639, 6.449, 15.177], [-3.19, 9.306, 15.204], [-6.817, 4.101, 15.203], [-0.41, 8.9, 15.217], [-4.025, 3.638, 15.211], [-0.84, 6.074, 15.257], [-1.205, 3.232, 15.308], [2.409, 8.482, 15.32], [-6.453, 6.873, 15.4], [2.024, 5.677, 15.417], [-2.438, 4.87, 17.062], [-2.047, 7.675, 17.044], [-1.577, 10.466, 17.098], [0.74, 7.291, 17.133], [-5.185, 5.22, 17.089], [-4.803, 8.03, 17.145], [-2.827, 2.051, 17.111], [-0.009, 1.656, 17.149], [0.351, 4.508, 17.159], [-4.344, 10.91, 17.189], [-3.608, 6.46, 19.01], [2.004, 5.67, 19.039], [-0.427, 8.872, 19.006], [-6.801, 4.074, 19.043], [-1.221, 3.256, 19.028], [-4.014, 3.653, 19.026], [-6.412, 6.861, 19.004], [-0.834, 6.087, 19.032], [-3.199, 9.256, 19.028], [2.39, 8.48, 19.033], [0.399, 4.449, 20.905], [-2.012, 7.668, 20.944], [-4.417, 10.89, 20.909], [-2.814, 2.057, 20.917], [-5.216, 5.259, 20.919], [-2.42, 4.859, 20.927], [-4.82, 8.06, 20.916], [0.787, 7.284, 20.918], [-1.608, 10.481, 20.927], [-0.006, 1.662, 20.913], [-0.793, 6.044, 22.795], [-3.23, 9.292, 22.795], [2.395, 8.498, 22.82], [-4.02, 3.66, 22.829], [-6.419, 6.84, 22.82], [-1.194, 3.255, 22.816], [-3.653, 6.438, 22.824], [2.001, 5.663, 22.795], [-0.371, 8.903, 22.822], [-6.843, 4.061, 22.814]]}, "structure_relaxed_in_r2scan": {"lattice_angstrom": [[4.012, 8.024, 0.0], [-8.024, 4.012, 0.0], [2.022, 3.648, 38.561]], "species": ["Pt", "Pt", "Pt", "V", "V", "V", "V", "Pt", "Pt", "V", "Pt", "Pt", "Pt", "Pt", "Pt", "Pt", "Pt", "Pt", "Pt", "Pt", "P", "In", "In", "In", "In", "In", "P", "P", "P", "P", "P", "Al", "Al", "Al", "Al", "Al", "P", "P", "P", "P", "P", "In", "In", "In", "In", "In", "P", "P", "P", "P", "P", "Al", "Al", "Al", "Al", "Al", "P", "P", "P", "P", "P", "In", "In", "In", "In", "In", "P", "P", "P", "P", "P", "Al", "Al", "Al", "Al", "Al", "P", "P", "P", "P", "P", "In", "In", "In", "In", "In", "P", "P", "P", "P", "P", "Al", "Al", "Al", "Al", "Al", "P", "P", "P", "P", "P", "Pt", "In", "In", "In", "In", "In", "P", "Pt", "Pt", "Pt", "Pt", "Pt", "Pt", "Pt", "Pt", "Pt", "Pt", "V", "Pt", "V", "V", "Pt", "V", "Pt", "V", "Pt", "Pt", "Pt", "Pt", "Pt", "Pt", "Pt", "Pt", "Pt", "Pt", "Pt", "Pt", "V", "V", "V", "V", "V", "Pt", "Pt", "Pt", "Pt", "Pt", "Pt", "Pt", "Pt", "Pt", "Pt", "Pt", "Pt", "Pt", "Pt", "Pt"], "cartesian_positions_angstrom": [[-4.03, 4.023, -14.024], [1.566, 3.231, -13.909], [2.398, 8.824, -13.908], [-1.156, 3.6, -13.926], [-6.916, 4.442, -13.928], [-0.449, 9.194, -13.907], [-3.61, 6.869, -13.909], [-0.786, 6.514, -13.854], [-3.277, 9.554, -13.85], [1.983, 6.028, -13.83], [-5.234, 5.58, -12.183], [-2.837, 2.462, -12.18], [-1.628, 10.85, -12.142], [-2.43, 5.215, -12.141], [-0.024, 2.019, -12.083], [0.372, 4.842, -12.08], [3.593, 7.215, -12.078], [0.808, 7.656, -11.987], [-4.866, 8.406, -11.984], [-2.029, 8.033, -11.948], [-4.037, 4.021, -10.845], [1.999, 6.024, -9.992], [-1.939, 1.411, -9.941], [-6.085, 6.628, -9.93], [-1.935, 6.37, -9.78], [-2.078, 9.684, -9.773], [-0.001, 2.009, -8.34], [0.044, 9.931, -8.303], [-4.052, 6.121, -8.3], [0.053, 6.018, -8.258], [-4.071, 10.036, -8.258], [-4.011, 4.014, -7.078], [-7.956, 4.024, -6.994], [-0.068, 4.004, -6.994], [0.032, 8.011, -6.93], [-4.042, 8.042, -6.93], [-5.974, 4.007, -5.704], [1.95, 4.008, -5.687], [2.062, 8.029, -5.686], [-2.049, 4.018, -5.703], [-2.005, 8.025, -5.674], [-2.006, 10.03, -4.14], [-6.018, 6.018, -4.14], [2.006, 6.018, -4.14], [-2.006, 2.006, -4.14], [-2.006, 6.018, -4.14], [0.0, 10.03, -2.588], [-4.012, 6.018, -2.588], [-4.012, 10.03, -2.588], [0.0, 2.006, -2.588], [0.0, 6.018, -2.588], [-4.012, 4.012, -1.294], [-4.012, 8.024, -1.294], [0.0, 0.0, -1.294], [0.0, 4.012, -1.294], [0.0, 8.024, -1.294], [-6.018, 4.012, 0.0], [2.006, 4.012, 0.0], [2.006, 8.024, 0.0], [-2.006, 4.012, 0.0], [-2.006, 8.024, 0.0], [-2.006, 10.03, 1.552], [-6.018, 6.018, 1.552], [2.006, 6.018, 1.552], [-2.006, 2.006, 1.552], [-2.006, 6.018, 1.552], [0.0, 10.03, 3.104], [-4.012, 6.018, 3.104], [-4.012, 10.03, 3.104], [0.0, 2.006, 3.104], [0.0, 6.018, 3.104], [-4.012, 4.012, 4.398], [-4.012, 8.024, 4.398], [0.0, 0.0, 4.398], [0.0, 4.012, 4.398], [0.0, 8.024, 4.398], [-6.014, 4.012, 5.699], [2.01, 4.015, 5.697], [2.003, 8.005, 5.688], [-2.008, 4.014, 5.699], [-2.007, 8.028, 5.699], [-2.013, 1.987, 7.223], [2.007, 6.012, 7.26], [-2.011, 10.032, 7.256], [-5.999, 6.022, 7.246], [-2.016, 6.024, 7.251], [0.014, 10.006, 8.796], [-0.003, 1.978, 8.762], [-0.009, 5.969, 8.804], [-4.013, 10.083, 8.823], [-4.01, 6.054, 8.824], [0.023, 7.974, 10.079], [-3.986, 4.008, 10.067], [-0.066, 3.942, 10.067], [-4.031, 8.096, 10.122], [0.009, 0.052, 10.155], [-1.995, 8.046, 11.345], [-5.938, 3.965, 11.422], [-6.093, 7.851, 11.378], [2.01, 8.072, 11.427], [-2.047, 3.962, 11.462], [2.501, 5.977, 12.284], [-2.203, 6.112, 12.952], [-1.678, 9.964, 13.032], [-2.438, 1.98, 13.215], [-5.445, 5.635, 13.274], [0.495, 4.461, 13.528], [-4.526, 10.883, 14.089], [-3.635, 6.453, 15.218], [-3.215, 9.292, 15.234], [-6.835, 4.085, 15.222], [-0.406, 8.88, 15.245], [-4.022, 3.63, 15.213], [-0.825, 6.072, 15.285], [-1.201, 3.228, 15.322], [2.392, 8.471, 15.36], [-6.437, 6.873, 15.428], [2.013, 5.676, 15.437], [-2.44, 4.862, 17.077], [-2.059, 7.68, 17.07], [-1.577, 10.474, 17.124], [0.732, 7.288, 17.161], [-5.197, 5.181, 17.105], [-4.796, 8.038, 17.178], [-2.825, 2.06, 17.132], [-0.02, 1.657, 17.186], [0.347, 4.494, 17.178], [-4.351, 10.909, 17.219], [-3.616, 6.451, 19.003], [2.0, 5.663, 19.028], [-0.434, 8.875, 18.994], [-6.8, 4.069, 19.046], [-1.216, 3.259, 19.028], [-4.014, 3.644, 19.026], [-6.409, 6.855, 18.984], [-0.837, 6.09, 19.025], [-3.205, 9.26, 19.034], [2.38, 8.479, 19.032], [0.397, 4.46, 20.885], [-2.02, 7.666, 20.927], [-4.423, 10.889, 20.895], [-2.808, 2.06, 20.904], [-5.224, 5.252, 20.905], [-2.425, 4.857, 20.902], [-4.822, 8.055, 20.895], [0.779, 7.279, 20.896], [-1.605, 10.479, 20.91], [-0.005, 1.66, 20.885], [-0.803, 6.039, 22.754], [-3.228, 9.293, 22.757], [2.392, 8.495, 22.774], [-4.022, 3.662, 22.786], [-6.422, 6.846, 22.775], [-1.195, 3.254, 22.766], [-3.658, 6.435, 22.789], [1.997, 5.663, 22.756], [-0.367, 8.909, 22.785], [-6.848, 4.062, 22.768]]}}], "notes_on_the_results": {"notes": ["in cells 1 and 2 the two interfaces together are rich in the semiconductor's anions, as the search could choose among a face's endings and add atoms; a real contact with fewer to draw on could have another barrier", "in 2 of its 4 cells the two crystals have mixed, so the interface isn't abrupt: the barrier there is that of the mixed layer found, and not of the contact's own crystal and face, and the interface energy includes the heat of that reaction, as far as this thin cell and short search let it go", "the search could add or remove atoms at the chemical potentials given, as if from a reservoir, and the interface energy includes what that gained; had the two crystals been their only source, with pure elements left over or the alloy's proportions shifted, the same cells would give 0.81 J/m², or less if those elements reacted in turn", "along (001) this ordered alloy is a stack of pure planes, and the search tried only three of each face's four endings, so which parent compound's layer meets the contact, and a surplus of up to a plane, may come from that limit or from only a slight preference"]}, "run_times": ["structure search with the learned potential PET-MAD, 4 runs (124 to 158 atoms): 439 to 905 s each on 16 vCPUs (AMD EPYC, Intel Xeon).", "r²SCAN relaxation in our DFT code, 4 runs (124 to 158 atoms): 106 to 371 s each on 16 vCPUs (AMD EPYC, Intel Xeon).", "r²SCAN single point in our DFT code (130 atoms): 628 s on 16 vCPUs (AMD EPYC).", "r²SCAN single point in our DFT code, 3 runs (124 to 158 atoms): 140 to 242 s each on 16 vCPUs (AMD EPYC)."]}